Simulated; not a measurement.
{"formula": "Ni5(SeO3)4Cl2", "space_group": "P-1", "property": "relaxed structure and formation energy", "method": {"name": "r²SCAN+U (U = 2.4 eV on Ni)", "program": "dft", "known_error": "On oxides and halides with a U in our tests, it missed measured formation enthalpies by 0.03 eV per atom and volumes by 1% on average. Its competing phases and elements may have used any of our builds. Put on one zero, their energies agreed within 0.13 meV per atom in nine of ten, but about one magnetic run in fifty ended in another state."}, "notes": ["A learned potential took the relaxation's first steps, and DFT finished it. No distortion of lower symmetry was looked for, except any that an order of spins or orbitals brings, so the crystal may be unstable against one.", "The hull is built from a list of measured and predicted phases of these elements, in the same method. Most of those were relaxed by a learned potential and then loosely by DFT, which in a few left the potential's cell as it was.", "The energies of the metals with a U, and of O₂, F₂ and Cl₂, each have a shift that is fitted to measured formation enthalpies.", "A label such as Ni1 counts that element's sites, in the structure's order.", "The formation energy is relative to Ni's fitted energy, trigonal Se, Cl₂'s fitted energy and O₂'s fitted energy.", "Our list of phases has no other structure of this formula, so none was compared.", "In our tests on oxides of divalent Mn or Ni, the gap in r²SCAN with a U was mostly too narrow, by up to 1.8 eV.", "r²SCAN+U can choose the wrong magnetic order, or give one to a crystal that really has none."], "caution": "Some of these results are doubtful; see the notes after them.", "values": {"formation_energy_eV_per_atom": -1.083, "energy_above_hull_meV_per_atom": 0, "band_gap_eV": 3.16, "gap_is_direct": false, "least_direct_gap_eV": 3.21, "density_g_per_cm3": 4.35, "volume_Å3_per_atom": 14.48, "magnetic_order": "ferrimagnetic", "kind_of_order_is_decided_in_this_method": false, "net_moment_μB_per_formula_unit": 2.0, "dimensions_of_bonding": 3, "is_polar": false, "nearest_neighbours_Å": {"Se–O": 1.66, "Ni–O": 2.0, "Ni–Cl": 2.33}, "neighbours": {"Ni1": "6 O at 2.03 to 2.12 Å [NiO₆ octahedron, angles 74 to 104°]", "Ni2": "5 O at 2.01 to 2.15 Å and 1 Cl at 2.36 Å [NiO₅Cl octahedron, angles 71 to 99°]", "Ni3": "4 O (1 at 2.02, 1 at 2.06 and 2 at 2.07 Å) and 2 Cl at 2.33 and 2.49 Å [NiO₄Cl₂ octahedron, angles 79 to 100°]", "Ni4": "5 O at 2.02 to 2.29 Å and 1 Cl at 2.37 Å [NiO₅Cl octahedron, uneven bonds, angles 70 to 107°]", "Ni5": "5 O at 2.00 to 2.11 Å and 1 Cl at 2.74 Å [NiO₅Cl octahedron, angles 77 to 104°]", "Se1, Se2, Se3 and Se4": "3 O at 1.66 to 1.79 Å [SeO₃ trigonal pyramid]", "Cl1": "2 Ni at 2.33 and 2.36 Å (113° apart)", "Cl2": "3 Ni (1 at 2.37, 1 at 2.49 and 1 at 2.74 Å)", "O1 and O6": "1 Se at 1.75 to 1.79 Å and 3 Ni at 2.01 to 2.29 Å", "O2, O3, O4, O5, O7, O8, O9, O10 and O12": "1 Se at 1.70 to 1.73 Å and 2 Ni at 2.01 to 2.15 Å", "O11": "1 Se at 1.66 Å and 1 Ni at 2.00 Å (Se–O–Ni 142°)"}, "shortest_distances_of_other_pairs_Å": {"Ni–Ni": 2.93}, "lowest_mixture_of_other_formulas": [{"formula": "NiSeO3", "space_group": "C2/c", "share_of_atoms": 0.87, "formation_energy_eV_per_atom": -1.089, "structure_is_from": "the Materials Project"}, {"formula": "NiCl2", "space_group": "R-3m", "share_of_atoms": 0.13, "formation_energy_eV_per_atom": -1.044, "structure_is_from": "the Materials Project"}], "energy_above_that_mixture_meV_per_atom": 0}, "structure": {"cell": {"a": 8.114, "b": 9.302, "c": 9.414, "alpha": 101.92, "beta": 105.82, "gamma": 91.64}, "sites": [["Ni", "2i", 0.0358, 0.3861, 0.3696], ["Ni", "2i", 0.0864, 0.0109, 0.6772], ["Ni", "2i", 0.2361, 0.3076, 0.0575], ["Ni", "2i", 0.2565, 0.3935, 0.6941], ["Ni", "2i", 0.4225, 0.7554, 0.7745], ["Se", "2i", 0.1567, 0.6064, 0.9308], ["Se", "2i", 0.1754, 0.7348, 0.4061], ["Se", "2i", 0.2844, 0.1841, 0.389], ["Se", "2i", 0.446, 0.1165, 0.8247], ["Cl", "2i", 0.0183, 0.1305, 0.8983], ["Cl", "2i", 0.4503, 0.514, 0.2211], ["O", "2i", 0.0117, 0.6141, 0.4276], ["O", "2i", 0.0642, 0.1643, 0.3225], ["O", "2i", 0.0598, 0.4084, 0.1564], ["O", "2i", 0.107, 0.9033, 0.4658], ["O", "2i", 0.1967, 0.4262, 0.8955], ["O", "2i", 0.2101, 0.6349, 0.7695], ["O", "2i", 0.2844, 0.3661, 0.4793], ["O", "2i", 0.2799, 0.1789, 0.7004], ["O", "2i", 0.3273, 0.9554, 0.8082], ["O", "2i", 0.334, 0.1954, 0.2263], ["O", "2i", 0.3441, 0.7235, 0.5485], ["O", "2i", 0.4462, 0.2237, 0.9946]], "relaxed_in": "r²SCAN+U (U = 2.4 eV on Ni)", "before_relaxation": {"source": "a calculated one from the Materials Project", "space_group": "P-1", "cell": {"a": 8.228, "b": 9.434, "c": 9.53, "alpha": 101.52, "beta": 105.96, "gamma": 92.13}, "sites": [["Ni", "2i", 0.0348, 0.386, 0.3698], ["Ni", "2i", 0.0887, 0.0105, 0.6781], ["Ni", "2i", 0.2339, 0.3043, 0.0576], ["Ni", "2i", 0.2551, 0.3939, 0.6963], ["Ni", "2i", 0.4252, 0.7567, 0.7735], ["Se", "2i", 0.1559, 0.6058, 0.9296], ["Se", "2i", 0.174, 0.7383, 0.4069], ["Se", "2i", 0.279, 0.1839, 0.3903], ["Se", "2i", 0.4462, 0.1176, 0.8278], ["Cl", "2i", 0.0154, 0.13, 0.8969], ["Cl", "2i", 0.4526, 0.5054, 0.2274], ["O", "2i", 0.0113, 0.6137, 0.4274], ["O", "2i", 0.0592, 0.1648, 0.3198], ["O", "2i", 0.0607, 0.408, 0.1571], ["O", "2i", 0.1039, 0.9055, 0.4649], ["O", "2i", 0.1946, 0.4259, 0.8962], ["O", "2i", 0.2106, 0.6342, 0.7685], ["O", "2i", 0.2808, 0.3657, 0.4808], ["O", "2i", 0.2818, 0.1798, 0.7021], ["O", "2i", 0.3283, 0.9546, 0.8076], ["O", "2i", 0.3309, 0.1919, 0.2273], ["O", "2i", 0.3444, 0.7305, 0.549], ["O", "2i", 0.4431, 0.2218, 0.9976]]}}, "notes_on_the_results": {"notes": ["Through its 0 to 2 Cl and 4 to 6 O, each Ni shares a face with 0 to 1 Ni, edges with 0 to 3 Ni and 0 to 2 Se, and corners with 2 to 4 Ni (Ni–O/Cl–Ni 113 to 146°) and 2 to 5 Se. Through its 3 O, Se1 shares edges with 2 Ni, and corners with 3 Ni. Through its 3 O, Se2 shares corners with 6 Ni. Through their 3 O, Se3 and Se4 each share an edge with 1 Ni, and corners with 4 Ni.", "The relaxed crystal is itself among the listed phases, one from the Materials Project, and the Materials Project or the COD lists a sample in its space group.", "The magnetic order is undecided, since the lowest states are too close to rank with confidence.", "The gap depends on the order: in r²SCAN+U and on the same k-points, another state, with opposed spins and no net moment, has a gap that is 0.09 eV wider.", "Occupations of the d shells' natural orbitals, out of 1 for each spin, with U = 2.4 eV on Ni: Ni1, majority 1.00 × 3, 0.99 × 2 and minority 1.00 × 3, 0.15, 0.14; Ni2, majority 1.00 × 3, 0.99 × 2 and minority 1.00 × 3, 0.15, 0.12; Ni3, majority 1.00 × 3, 0.99 × 2 and minority 1.00 × 2, 0.99, 0.16, 0.13; Ni4, majority 1.00 × 4, 0.99 and minority 1.00 × 3, 0.15, 0.12. Other sites are left out.", "The band gap runs from the top of the valence bands at the zone-boundary point k = (0.5, 0, −0.5) in the majority spin to the bottom of the conduction bands at the zone-boundary point k = (0.5, 0, 0) in the other. The least direct gap within one spin lies at the zone-boundary point k = (0.5, 0, 0). Here k is in the reciprocal axes of the conventional cell."]}, "run_times": {"relaxation_and_ground_state": ["The learned potential PET-OMat, first guess at the structure, which DFT may not use (46 atoms): 17 s on 4 vCPUs (AMD EPYC).", "r²SCAN+U single point, 66 runs: from 9 s (46 atoms, 18 k-points, light settings) to 2.6 min (92 atoms, 30 k-points, spin-polarised) on 16 vCPUs (AMD EPYC), summing to 37 min.", "r²SCAN+U relaxation, 4 runs (spin-polarised): from 46 s (46 atoms, 18 k-points, 6 steps) to 99 s (92 atoms, 9 k-points, 5 steps) on 16 vCPUs (AMD EPYC), summing to 4.5 min.", "r²SCAN+U single point with band energies, 2 runs (46 atoms, 60 k-points, spin-polarised): 2.0 min (bands at 44 k-points) and 3.0 min (bands at 80 k-points) on 16 vCPUs (AMD EPYC).", "Together these used 12 vCPU-hours."]}}